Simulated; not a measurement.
{"formula": "NaZnHSe", "space_group": "R-3m", "property": "refractive index and optical absorption", "method": {"name": "r²SCAN by independent particles, moved to HSE06's gap, without excitons, local fields, phonons or spin–orbit coupling", "program": "dft", "known_error": "In our tests on 54 crystals with direct gaps over 1.2 eV, it missed the refractive index measured below the gap by 3% on average, while Abbe numbers were about a quarter too high, and absorption near the edge was often only half the measured."}, "notes": ["The onsets share the error of HSE06's gap. In our tests on 150 semiconductors to which it gave 1 to 4 eV, HSE06 missed the measured gap by 0.3 eV on average, and was up to about 1 eV too narrow in ionic ones.", "The remaining notes are on the crystal's structure and ground state.", "The gap in r²SCAN is typically 20 to 30% too narrow, by our tests."], "structure": {"cell": {"a": 3.957, "c": 32.312}, "sites": [["Na", "3a", 0, 0, 0], ["Na", "3b", 0, 0, 0.5], ["Zn", "6c", 0, 0, 0.2425], ["H", "6c", 0, 0, 0.1928], ["Se", "6c", 0, 0, 0.3941]], "relaxed_in": "r²SCAN", "starting_structure": "a calculated one from the Alexandria database"}, "values": {"refractive_index_at_long_wavelengths": 2.13, "electronic_permittivity": 4.54, "refractive_index_at_589_nm": 2.23, "refractive_index_at_589_nm_by_polarisation": {"across c": 2.29, "along c": 2.1}, "birefringence_at_long_wavelengths": 0.151, "birefringence_at_589_nm": 0.181, "abbe_number": 16, "onset_of_direct_absorption_at_1_per_μm_eV": 3.53, "onset_above_band_gap_eV": 0.25, "onset_of_direct_absorption_at_10_per_μm_eV": 4.15, "direct_absorption_at_589_nm_per_μm": 0, "efficiency_of_an_ideal_solar_cell_0.5_μm_thick_by_direct_absorption_percent": 1.5}, "ground_state": {"method": "r²SCAN", "program": "dft", "energy_above_hull_meV_per_atom": 0, "magnetic_order": "none"}, "notes_on_the_results": {"notes": ["Every transition is moved up by 0.54 eV, which makes the least direct gap 3.29 eV, as in HSE06. That is also its band gap.", "The transition across r²SCAN's least direct gap, at Γ, is allowed: its Kane energy 2|p|²/m is 1.91 eV, as a mean over polarisations (0.00 across c and 5.7 along c).", "Some polarisation reaches 1 per μm at 3.33 eV, and at 3.55 eV all of them do, a spread of 0.22 eV. By axis, it is first reached at 3.55 eV across c and 3.33 eV along c.", "Up to 10 eV, the mean ε₂, smoothed by 0.1 eV, has peaks of 7.9 at 6.0 eV and 7.8 at 7.1 eV."]}, "run_times": {"this_property": ["HSE06 single point with band energies (8 atoms, 100 k-points, bands at 3 k-points): 11 s on 16 vCPUs (AMD EPYC).", "r²SCAN single point with independent-particle optics (8 atoms, 121 k-points, 68 bands, k·p interpolation between the k-points): 19 s on 4 vCPUs (AMD EPYC).", "r²SCAN single point with independent-particle optics (8 atoms, 121 k-points, 1 k-point for the optics, 15 empty bands): 5 s on 4 vCPUs (AMD EPYC).", "Together these used 4.5 vCPU-minutes."]}}